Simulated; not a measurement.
{"formula": "Sr2AuZn4Sn3", "space_group": "P-4m2", "property": "Mössbauer parameters", "of": {"nucleus": "197Au"}, "method": {"name": "r²SCAN", "program": "dft", "known_error": "Those of linear gold(I) were 11 to 38% too small, and those of square-planar gold(III) up to 1.9 mm/s off, most of all where the measured one is near zero."}, "notes": ["Spin–orbit coupling is left out, which can move the gradients at and beside Au and Sn. In our tests it moved some heavy elements' by next to nothing, and Bi's in Bi₂Se₃ by over half.", "The line was fitted to shifts from −1.47 to +2.45 mm/s, so one outside that range may be further off.", "The remaining notes are on the crystal's structure and ground state.", "r²SCAN puts grey tin, the reference for Sn, about 0.1 eV per atom too far below white tin, the metal (against the real difference in Mehl et al., arXiv:2010.07168). So a metal's formation energy can be about 0.1 eV too high for each Sn atom, as our fit to measured intermetallics also finds, with a wide scatter. That changes its energy above the hull only where elemental Sn is a competing phase."], "structure": {"cell": {"a": 4.506, "c": 11.372}, "sites": [["Sr", "2g", 0, 0.5, 0.2457], ["Au", "1a", 0, 0, 0], ["Zn", "1c", 0.5, 0.5, 0.5], ["Zn", "1d", 0, 0, 0.5], ["Zn", "2g", 0, 0.5, 0.8693], ["Sn", "1b", 0.5, 0.5, 0], ["Sn", "2g", 0, 0.5, 0.6363]], "relaxed_in": "r²SCAN", "starting_structure": "a calculated one from the Alexandria database"}, "values": {"sites": {"Au": {"isomer_shift_mm_per_s": null, "quadrupole_splitting_mm_per_s": -0.81, "Vzz_1e21_V_per_m2": -7.66, "asymmetry": 0, "Vzz_axis": "along c"}}}, "ground_state": {"method": "r²SCAN", "program": "dft", "energy_above_hull_meV_per_atom": 25, "magnetic_order": "none"}, "notes_on_the_results": {"notes": ["The parameters are for atoms at rest. Velocities are for the γ ray of 77.3 keV. The splitting has the sign of eQVzz, for the ground level's tabulated quadrupole moment Q of +547 mb (Stone, IAEA, INDC(NDS)-0833, 2021).", "At Au the isomer shift comes out as +2.88 mm/s.", "At Au, a coarser mesh of k-points changes the quadrupole splitting by 0.11 mm/s.", "By Löwdin's projections in the DFT code, Au's d orbitals hold 9.72 electrons, and dxy + dx²−y² − (dxz + dyz)/2 − dz² is 0.00, with z along the axis of Vzz. These counts move charge from anions to cations, so they compare only between sites with like neighbours, and to about 0.03 electron. A positive imbalance makes Vzz more positive, but uneven p orbitals, which aren't counted, often outweigh it.", "The isomer shift is against a source in Pt, from the density at the nucleus by a straight line that is fitted to the measured shifts of 12 sites. It misses those by nearly a fifth of their range, so the shift isn't given as a value."]}, "run_times": {"this_property": ["r²SCAN single point with electric field gradients (10 atoms, 1,620 k-points): 1.8 min on 4 vCPUs (Intel Xeon).", "r²SCAN single point with electric field gradients on a coarser k-mesh as a check (10 atoms, 784 k-points): 46 s on 4 vCPUs (Intel Xeon).", "r²SCAN single point (10 atoms, 384 k-points): 38 s on 4 vCPUs (AMD EPYC).", "Together these used 13 vCPU-minutes."]}}